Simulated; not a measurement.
{"formula": "Y5Si2Bi2", "space_group": "Cmce", "property": "electric field gradients and quadrupole couplings", "method": {"name": "r²SCAN+rVV10", "program": "dft", "known_error": "In our tests on 74 crystals, 83 quadrupole couplings of various elements lay typically 10% from the measured ones, and within 25% four times in five, though small ones can be far off."}, "notes": ["The gradients are for atoms at rest. Vzz is the tensor's principal value of largest size. A coupling is the size of eQVzz/h, for the isotope's tabulated quadrupole moment Q (Stone, IAEA, INDC(NDS)-0833, 2021, and for Bi arXiv:2503.19488). A site's number counts its element's sites in the structure's order. The gradients are calculated with harder PAW data than usual, which can change the gradients at elements other than Bi by about a tenth.", "Spin–orbit coupling is left out, which can move the gradients at and beside Bi. In our tests it moved some heavy elements' by next to nothing, and Bi's in Bi₂Se₃ by over half."], "caution": "Some of these results are doubtful; see the notes after them.", "structure": {"cell": {"a": 15.259, "b": 7.919, "c": 7.933}, "sites": [["Y", "4a", 0, 0, 0], ["Y", "16g", 0.1231, 0.1633, 0.3367], ["Si", "8f", 0, 0.1371, 0.6357], ["Bi", "8d", 0.2062, 0, 0]], "relaxed_in": "r²SCAN+rVV10", "starting_structure": "a calculated one from the Alexandria database"}, "values": {"sites": {"Y1": {"Vzz_1e21_V_per_m2": 5.33, "asymmetry": 0.03}, "Y2": {"Vzz_1e21_V_per_m2": -2.76, "asymmetry": 0.35}, "Si": {"Vzz_1e21_V_per_m2": 2.22, "asymmetry": 0.21}, "Bi": {"Vzz_1e21_V_per_m2": -8.72, "asymmetry": 0.94, "Vzz_axis": "along a (towards a neighbouring Y)", "isotope": "209Bi", "quadrupole_coupling_size_MHz": 89.0, "highest_NQR_line_MHz": 13.7}}}, "ground_state": {"method": "r²SCAN+rVV10", "program": "dft", "energy_above_hull_meV_per_atom": 0, "magnetic_order": "none"}, "notes_on_the_results": {"notes": ["By Löwdin's projections, Bi's p orbital along the axis of Vzz holds 1.31 electrons, and the two across it 1.31 each on average. These counts move charge from anions to cations, so they compare only between sites with like neighbours, and to about 0.03 electron. In our tests an imbalance of under 0.2 electron followed the gradient poorly.", "At Y1, Y2 and Si, a coarser mesh of k-points may change the gradient by up to a quarter, or by 0.04 × 10²¹ V/m² where it is small.", "Where the asymmetry is near 1, Vzz's sign and axis say little."]}, "run_times": {"this_property": ["r²SCAN+rVV10 single point with electric field gradients, 2 runs (18 atoms, 800 eV cutoff): 41 s (200 k-points) and 91 s (448 k-points) on 16 vCPUs (AMD EPYC).", "r²SCAN+rVV10 single point (18 atoms, 200 k-points): 24 s on 16 vCPUs (AMD EPYC).", "Together these used 42 vCPU-minutes."]}}